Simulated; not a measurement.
{"formula": "Li2CaEuF8", "space_group": "I-4", "property": "magnetic ground state among collinear orders", "method": {"name": "r²SCAN", "program": "dft", "known_error": "On compounds whose moments are Eu's in our tests, it told rightly whether a magnet has a net moment or is an antiferromagnet in 40 of 65, gave a net moment to 25 of the 51 antiferromagnets, and gave moments to all 6 that have no magnetic order. Its competing phases and elements may have used any of our builds. Put on one zero, their energies agreed within 0.13 meV per atom in nine of ten, but about one magnetic run in fifty ended in another state."}, "notes": ["The moments are spins alone, and a site's is that within a sphere whose radius is about 0.4 of its atom's shortest bond.", "A label such as F1 counts that element's sites, in the structure's order.", "r²SCAN puts Eu's filled 4f levels too high, which narrows the gap of a compound of divalent Eu or closes it, and its volume can be 5% too small. It also binds trivalent Eu too weakly, by about 0.6 eV for each Eu atom beyond its usual error, in our test against measurement.", "Beside the open 4f shell of trivalent Ce, Eu or Yb, the gap in r²SCAN usually opens at the 4f levels, and was 4 to 8 times too narrow in our tests on five oxides."], "caution": "Some of these results are doubtful; see the notes after them.", "values": {"magnetic_order": "ferromagnetic", "kind_of_order_is_decided_in_this_method": true, "net_moment_μB_per_formula_unit": 5.0, "magnetisation_T": 0.4, "site_moments_μB": {"Eu": 5.52, "F1": [-0.07, -0.1], "F2": [-0.07, -0.1]}, "list_of_orders_from_another_structure_or_filling": [{"order": "parallel spins", "energy_meV_per_magnetic_atom": 0}, {"order": "spins opposed in all of the Eu–Eu pairs at 5.10 Å, none at 5.22 Å and half at 6.55 Å", "energy_meV_per_magnetic_atom": 4.9}, {"order": "spins opposed in none of the Eu–Eu pairs at 5.10 Å, none at 5.22 Å and all at 6.55 Å", "energy_meV_per_magnetic_atom": 6.1}, {"order": "spins opposed in all of the Eu–Eu pairs at 5.10 Å, all at 5.22 Å and half at 6.55 Å", "energy_meV_per_magnetic_atom": 6.3}]}, "structure": {"cell": {"a": 5.16, "c": 10.889}, "sites": [["Li", "2a", 0, 0, 0], ["Li", "2c", 0, 0.5, 0.25], ["Ca", "2b", 0, 0, 0.5], ["Eu", "2d", 0, 0.5, 0.75], ["F", "8g", 0.1627, 0.2693, 0.911], ["F", "8g", 0.1741, 0.7749, 0.3319]], "relaxed_in": "r²SCAN", "starting_structure": "a calculated one from the Alexandria database"}, "ground_state": {"method": "r²SCAN", "program": "dft", "energy_above_hull_meV_per_atom": 36}, "notes_on_the_results": {"notes": ["By their coarse meshes of k-points, the list's energies can be several meV off.", "The runs in the list of orders had another structure, spin state or filling of the orbitals than the ground state, so their energies don't measure the coupling of its spins.", "Its Eu has a moment of about 6 μB, which marks it as trivalent, or nearly so. The real trivalent ion has no moment in its ground state, since its orbital moment, which is left out here, cancels its spin. r²SCAN also puts its one empty majority-spin 4f level at or just above the Fermi level, which closes any real gap or makes it far too narrow.", "This is the lowest state found from 11 collinear starts. The list's distances and energies, per Eu, are from rougher runs with fewer k-points, on one structure close to the final one. With the two compared states relaxed and with the full k-points, the best other state lies 5.0 meV per Eu higher.", "Parallel spins gain 49 meV per Eu on leaving the crystal's symmetry, under which the electrons share a degenerate level's orbitals equally. That comes from filling some of those orbitals rather than others, together with the distortion, and mostly from the filling if the atoms hardly move.", "Spin–orbit coupling, which the search of orders leaves out, splits an f shell's levels by itself, so the real crystal may gain nothing by distorting.", "A distortion to a lower symmetry strains the crystal by up to 1.2% and shifts atoms by up to 0.07 Å, which is averaged out in the structure that is given. Before that averaging, Eu has 8 F (2 at 2.22, 4 at 2.24 and 2 at 2.31 Å)."]}}